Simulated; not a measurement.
{"formula": "Ba2Mg6PdGa", "space_group": "R-3m", "property": "Bader charges", "method": {"name": "r²SCAN, with Bader's analysis of the density", "program": "our DFT code", "known_error": "In our tests on over 100 crystals, our DFT code's and VASP's mean charges of an element differed by 0.01 e in the median, and by about 0.3 e at most, in perchlorates, where our DFT code's match a calculation with all the electrons."}, "notes": ["A Bader charge is not an oxidation state: in a salt it's usually smaller, and in an alloy it also counts how the atoms share the space.", "Our own script averages the atoms' charges, and gives any maximum of the density on a bond between two like atoms of a non-metal or metalloid to those atoms.", "Electrons between the atoms, as in an electride, count as an atom's unless the density has a maximum there."], "values": {"mean_charges_e": {"Ba": 1.06, "Mg": 1.02, "Pd": -4.48, "Ga": -3.76}, "mean_basin_volumes_Å3": {"Ba": 34.1, "Mg": 14.2, "Pd": 64.8, "Ga": 63.9}}, "structure": {"cell": {"a": 7.15, "c": 19.133}, "sites": [["Ba", "6c", 0, 0, 0.2133], ["Mg", "18h", 0.1458, 0.8542, 0.6107], ["Pd", "3a", 0, 0, 0], ["Ga", "3b", 0, 0, 0.5]], "relaxed_in": "r²SCAN", "starting_structure": "a calculated one from the Alexandria database"}, "ground_state": {"method": "r²SCAN", "program": "our DFT code", "energy_above_hull_meV_per_atom": 44, "magnetic_order": "none"}, "run_times": {"this_property": ["Our DFT code, r²SCAN single point with Bader charges (10 atoms, 7×7×7 k-mesh): 28 s on 4 vCPUs (AMD EPYC)."]}}